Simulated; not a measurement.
{"material": "amorphous Al₀.₉Mg₀.₁O₁.₄₅ on Ge", "family": "amorphous insulators on silicon, germanium and other cubic channels", "design": {"channel": "Ge", "host": "Al", "guest": "Mg", "share": 0.1, "nitrogen": 0}, "what": "band alignment of amorphous Al₀.₉Mg₀.₁O₁.₄₅ and Ge(001), as the mean of 10 stacks", "method": "A stack is periodic, with two abrupt interfaces on Ge(001), and has no native oxide, interlayer or hydrogen. No fixed charge is added. The insulator has just enough extra anions to take the electrons of the faces' cut bonds. The insulator was melted and quenched between the faces by the learned potential PET-MAD, with every mass set to 25 u, under restraints that keep the channel whole, its back bonds free of anions, the anions apart and the film unpolarised. Then r²SCAN relaxed it for up to about eight steps at one k-point, with the channel's inner planes held, and lined up the two sides by the potentials at their atoms. The insulator's edges are medians over 6 cells of the glass alone, which PET-MAD quenched and r²SCAN relaxed. They are from PBE0 with 1/ε∞ of exact exchange, in one snapshot of PET-MAD's zero-point and 300 K vibrations. The channel's edges are HSE06's at r²SCAN's lattice, with the valence edge raised as spin–orbit coupling raises r²SCAN's. The code is our DFT code, but for the channel's lattice and spin–orbit shift and the glass's ε∞, which are VASP's. VASP is version 6.6.1, in our patched build r9 for the channel, and our patched build r10 for the permittivity. Stacks and cells of the glass are tested by their structures, with limits of our own, and those that fail are left out of the means. A stack fails if no chain of bonds leads through its insulator, if it holds a molecule of N₂, or if it partly crystallised. A cell of the glass fails for either of the last two reasons, and also counts as partly crystallised if neighbouring cations' bond-order vectors q₆ overlap by over 0.5 on average. One with a bond between two anions is also run in r²SCAN on 2×2×2 k-points, and fails unless it has a gap of at least 0.5 eV there. Any that fail several tests are counted under only one. The method's own check against measurements was made without these tests. PET-MAD gives forces in two ways, as the gradient of its energy and by a quicker direct prediction, which needn't agree with it. The glass alone was quenched with the gradient. The stacks, and the glasses in the method's own check against measurements, were quenched with the direct forces. On average, the middles of the stacks' films are 90% as dense as the glass. In 3 of the 10 stacks that count, the potential bends inside the channel as if that had lost electrons to the film. The optical permittivity is from r²SCAN in VASP.", "check_against_measurements": {"summary": "This method failed its check, against internal photoemission from one group on 12 channels and photoemission from seven groups on silicon. Between channels, a change in the insulator's conduction edge over the channel's valence edge was 0.68 eV off (root mean square), where 0.5 was allowed and predicting no change gives 0.70. A change of insulator was 0.69 eV off for electrons, against 0.64, and 0.87 for holes, against 0.92. Without silica, both were about twice as far off as predicting no change. Against internal photoemission, the conduction edges of insulators other than silica lay 0.5 eV too low on silicon, on average, and 0.5 eV too high on germanium. Barriers for holes were 0.7 eV too high on average, and Al₂O₃'s and HfO₂'s on silicon 0.9 to 2.3 eV too high. Nine of the alloy channels weren't compared, SiGe among them. The channel's gap, which the barrier for electrons subtracts, is unchecked, as are the density, the permittivity and the bonds.", "properties": {}}, "caveats": ["The potential feels no long-range field, and it sets where the ions near the interface end up, and so the interface's dipole. Melting eight pairs again in r²SCAN moved their mean barriers by up to 0.7 eV, and the standard errors leave that out.", "A stack has a gap if r²SCAN gives it over 0.3 eV at its one k-point. The others are averaged in, and the mean is unsound if they are the majority.", "By our own rule, a cell is partly crystallised if its cations' strongest Bragg peak is over half a perfect crystal's. Glassy ones have 0.15 to 0.4 of it, and some lie between.", "The hybrid's gaps of these glasses can miss those of real films by about 2 eV either way. Silica's is 9.9 eV against a measured 8.9 (Afanas'ev and Stesmans, 2000)."], "percent_of_stacks_with_a_gap": 90.0, "channel_gap_ev": 0.618, "values": {"electron_barrier_ev": null, "hole_barrier_ev": null, "insulator_gap_ev": 7.08, "density_g_cm3": 3.007, "optical_permittivity": 2.719}, "standard_errors_of_sampling": {"electron_barrier_ev": null, "hole_barrier_ev": null, "insulator_gap_ev": 0.058, "density_g_cm3": 0.056, "optical_permittivity": 0.028}, "standard_deviation_between_stacks_ev": null, "with_the_glass_edges_from": {"r2scan": {"electron_barrier_ev": null, "hole_barrier_ev": null}, "hse06": {"electron_barrier_ev": null, "hole_barrier_ev": null}, "dielectric_dependent_pbe0_at_rest": {"electron_barrier_ev": null, "hole_barrier_ev": null}}, "tests_of_the_structures": {"stacks": {"calculated": 10, "passed": 10}, "cells_of_the_glass": {"calculated": 6, "passed": 6}}, "definitions": "The barrier for holes is the channel's valence edge less the insulator's, and that for electrons is the insulator's conduction edge less the channel's. By our own rule, the glass's valence edge passes over one filled level for every 20 anions, which in oxides usually puts it 0.2 to 0.7 eV under the highest, and with nitrogen can put it further. Its conduction edge passes over up to as many empty levels that are spread over fewer than ten atoms.", "notes_on_the_results": {"why_null": "Values of electron_barrier_ev, hole_barrier_ev and standard_deviation_between_stacks_ev that aren't known to be sound are left out."}, "run_times": ["r²SCAN and HSE06 on the channel's crystal in our DFT code (8 atoms): 44 s on 16 vCPUs (Intel Xeon).", "melt and quench of the insulator on the channel with PET-MAD, 10 runs (256 atoms): 741 to 1,658 s each on 16 vCPUs (AMD EPYC, Intel Xeon).", "r²SCAN relaxation of the stack in our DFT code, 10 runs (256 atoms): 198 to 446 s each on 16 vCPUs (AMD EPYC, Intel Xeon).", "melt, quench and vibrations of the glass with PET-MAD, on its energy's gradient, 6 runs (125 atoms): 2,507 to 2,859 s each on 4 vCPUs (Intel Xeon).", "r²SCAN relaxation of the glass in our DFT code, 6 runs (125 atoms): 58 to 301 s each on 16 vCPUs (AMD EPYC, Intel Xeon).", "levels of the glass in our DFT code, once with HSE06 and twice with dielectric-dependent PBE0, 6 runs (125 atoms): 125 to 426 s each on 16 vCPUs (AMD EPYC, Intel Xeon)."]}